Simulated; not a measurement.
{"formula": "Y3Mg3Ir2Ag", "space_group": "P-62m", "property": "plasma frequency and Fermi velocity", "method": {"name": "r²SCAN", "program": "The DFT code and BoltzTraP2 26.3.1", "known_error": "In our tests on 28 metals, its plasma frequencies missed the measured ones by 13% in the median and were mostly too high, most of all in the magnets Fe and FeSn, at 1.7 and 2.6 times the measured."}, "notes": ["BoltzTraP2 interpolated the bands from 612 irreducible k-points. The sums over the Fermi surface are at 300 K, without spin–orbit coupling. The plasma frequency is Drude's, unscreened. All electrons are taken to have one mean free path λ, which isn't calculated. Correlations that make electrons heavier are left out."], "structure": {"cell": {"a": 7.401, "c": 4.034}, "sites": [["Y", "3f", 0.4215, 0, 0], ["Mg", "3g", 0.7469, 0, 0.5], ["Ir", "2d", "1/3", "2/3", 0.5], ["Ag", "1a", 0, 0, 0]], "relaxed_in": "r²SCAN", "starting_structure": "a calculated one from the Open Quantum Materials Database"}, "values": {"plasma_frequency_eV": 3.26, "rms_fermi_velocity_1e5_m_per_s": 3.73, "resistivity_times_mean_free_path_1e-16_ohm_m2": 19.5, "lowest_plasma_frequency_eV": 2.68, "highest_plasma_frequency_eV": 4.17, "resistivity_times_mean_free_path_along_best_axis_1e-16_ohm_m2": 11.4, "resistivity_times_mean_free_path_along_worst_axis_1e-16_ohm_m2": 30.3}, "ground_state": {"method": "r²SCAN", "program": "dft", "energy_above_hull_meV_per_atom": 12, "magnetic_order": "none"}, "notes_on_the_results": {"notes": ["The plasma frequency is 2.68 eV in the ab plane and 4.17 along c, with a root mean square of 3.26. On their own k-mesh, these sums have 0.62 states per eV and atom at the Fermi level.", "The resistivity times λ is 30.3 × 10⁻¹⁶ Ω m² in the ab plane and 11.4 along c, with a harmonic mean of 19.5."]}, "run_times": {"this_property": ["r²SCAN single point with band energies, 2 runs (9 atoms, 270 k-points): 26 s (bands at 56 k-points) and 33 s (bands at 108 k-points) on 4 vCPUs (AMD EPYC).", "r²SCAN single point with band energies, 5 runs (9 atoms, 270 k-points): from 14 s (bands at 252 k-points) to 22 s (bands at 320 k-points) on 16 vCPUs (AMD EPYC), summing to 1.7 min.", "BoltzTraP2, band interpolation and Boltzmann transport, 4 runs (9 atoms, 6 bands): from 5 s (56 irreducible k-points) to 8 s (612 irreducible k-points) on 4 vCPUs (Intel Xeon), summing to 23 s.", "Together these used 32 vCPU-minutes."]}}